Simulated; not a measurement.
{"formula": "Li7CuSi2", "space_group": "Pnma", "property": "orbital make-up of the electronic states", "method": {"name": "r²SCAN, with Löwdin's projections of the states", "program": "our DFT code", "known_error": "In our tests on 61 crystals, our DFT code and VASP agreed within 0.05 eV on a centre and 1 point on a share nine times in ten, but another choice of orbitals often changes a share by 10 to 60% of itself, and typically moves a centre by 0.1 eV, or by 0.3 for an early metal's d and 0.7 for a metal's p."}, "notes": ["Our DFT code projects the states on free atoms' orbitals, made orthogonal by Löwdin's method, and our own script averages over energy, so counts and shares are approximate.", "A shell's centre is the mean energy of the middle 80% of its filled states, over all its element's atoms, and its marks are the means around their 10% and 90% points. Its count includes its share of the bonds, so a formally empty shell has one too.", "Energies are from the Fermi level, and states are counted down to −12 eV, or −17 for Si 3p. A shell may have gaps between its marks, so its centre is a mean and needn't be a level. Weight in a distant band can pull a mark far out, and the centre too.", "Densities of states are of both spins, and are converged to about 5%, except beside narrow peaks and in dips. Those at the Fermi level are averaged over about 0.1 eV, so beside a steep edge they take in its tail."], "caution": "Some of these results are doubtful; see the notes after them.", "values": {"filled_shells": {"Cu 3d": {"electrons_per_atom": 9.8, "centre_eV": -3.22, "lower_mark_eV": -3.7, "upper_mark_eV": -2.5}, "Si 3p": {"electrons_per_atom": 4.2, "centre_eV": -1.91, "lower_mark_eV": -3.7, "upper_mark_eV": -0.7}}, "states_at_the_fermi_level_per_eV_per_atom": 0.18, "mean_states_per_eV_per_atom_in_ranges_from_the_fermi_level": {"−1.5 to 0 eV": 0.32, "−0.3 to 0 eV": 0.14, "0 to 0.3 eV": 0.22, "0 to 1.5 eV": 0.16}, "shares_at_the_fermi_level_percent": {"Si 3p": 34, "Cu 3d": 3, "the rest": 63}, "states_at_the_fermi_level_per_eV_per_atom_of_its_element": {"Cu 3d": 0.048, "Si 3p": 0.3}}, "structure": {"cell": {"a": 7.936, "b": 4.43, "c": 17.042}, "sites": [["Li", "4c", 0.0196, 0.25, 0.122], ["Li", "4c", 0.1111, 0.25, 0.9598], ["Li", "4c", 0.1522, 0.25, 0.8131], ["Li", "4c", 0.1898, 0.25, 0.2574], ["Li", "4c", 0.3577, 0.25, 0.1206], ["Li", "4c", 0.4464, 0.25, 0.9681], ["Li", "4c", 0.4769, 0.25, 0.8183], ["Cu", "4c", 0.2747, 0.25, 0.5384], ["Si", "4c", 0.1951, 0.25, 0.4088], ["Si", "4c", 0.3164, 0.25, 0.6711]], "relaxed_in": "r²SCAN", "starting_structure": "a calculated one from the Materials Project"}, "ground_state": {"method": "r²SCAN", "program": "our DFT code", "energy_above_hull_meV_per_atom": 3, "magnetic_order": "none"}, "notes_on_the_results": {"notes": ["Within 1.5 eV of the Fermi level the density of states, per eV and atom and averaged over about 0.1 eV, is highest (0.53) at −1.40 eV. It stays above half of that from −2.38 to −0.63 eV, which reaches beyond those 1.5 eV. Within 1.5 eV of the Fermi level it is lowest (0.12) at −0.25 eV.", "The rest of the states lies in shells that aren't named, such as most elements' outer s, or in no orbital, as between the atoms. At the Fermi level it is so large that the named shells are a poor description. Most metals' empty p shells aren't projected on, so their neighbours' counts and shares take in part of that weight."]}, "run_times": {"this_property": ["Our DFT code, r²SCAN single point with density of states (40 atoms, 120 k-points, 540-point k-mesh for the density of states): 84 s on 16 vCPUs (AMD EPYC)."]}}